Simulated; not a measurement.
{"formula": "Ba6Ru3O12Cl2", "space_group": "P-3m1", "property": "magnetocrystalline anisotropy and orbital moments", "method": {"name": "r²SCAN with spin–orbit coupling, in the projected form, by second variation, without the spins' canting", "program": "dft", "known_error": "Our tests hardly cover such a crystal, and so don't give its error. r²SCAN has no unique form for spins that can tilt. On 60 random magnets with small cells, in the DFT code but with older PAW data and coarser k-meshes, the spin–orbit part in its multicollinear form, which we trust less, differed from the projected form's by a median of 21%, and had the other sign for 6."}, "notes": ["These values belong to the calculated collinear order, which may well not be the real one, and another order would have others.", "With 4d and 5d ions we have set three insulators against measurements, whose sizes are uncertain by a factor of two or three. For SrRu₂O₆ and NaOsO₃ r²SCAN gave the measured easy axis, but a smaller size, by up to about five times, or fifteen with canting left out. For (NH₄)₂ReF₆, with rubidium standing in for its ammonium, it gave about twice the size that a powder's susceptibility suggests, and the other sign.", "The anisotropy is for 0 K, and includes the dipolar energy. We haven't tested the orbital moments against measurements.", "The remaining notes are on the crystal's structure and ground state.", "r²SCAN can choose the wrong magnetic order, or give one to a crystal that really has none."], "caution": "The crystal's structure or ground state is in some doubt; see the notes after the results.", "values": {"anisotropy_constant_MJ_per_m3": -1.23, "anisotropy_energy_meV_per_magnetic_atom": -1.1, "easy_plane_at_right_angles_to": "c", "direction_is_clear_of_the_known_error": null, "orbital_moments_μB": {"spins along c": {"Ru1": -0.011, "Ru2": -0.019, "O1": 0.004, "O2": 0.007}, "spins along a": {"Ru1": 0.034, "Ru2": -0.006, "O1": 0.004, "O2": 0.006}}}, "structure": {"cell": {"a": 5.855, "c": 14.92}, "sites": [["Ba", "2d", "1/3", "2/3", 0.0781], ["Ba", "2d", "1/3", "2/3", 0.3612], ["Ba", "2d", "1/3", "2/3", 0.7874], ["Ru", "1a", 0, 0, 0], ["Ru", "2c", 0, 0, 0.1751], ["O", "6i", 0.1551, 0.8449, 0.9191], ["O", "6i", 0.1599, 0.8401, 0.238], ["Cl", "2d", "1/3", "2/3", 0.577]], "relaxed_in": "r²SCAN", "starting_structure": "a measured one from the Crystallography Open Database"}, "ground_state": {"method": "r²SCAN", "program": "dft", "energy_above_hull_meV_per_atom": 11, "magnetic_order": "antiferromagnetic"}, "notes_on_the_results": {"notes": ["In the calculated order, spins are opposed in half of the Ru1–Ru2 pairs at 2.61 Å. An element's sites are numbered as they come in the structure. The real crystal's pattern can be another.", "These values may be far off, even in sign, since it is an insulator whose Ru has a d orbital of the minority spin that is 74% full.", "Spin–orbit coupling is added to the collinear state by second variation. In r²SCAN the spin moments within atomic spheres are Ru1 ±1.21; Ru2 ±1.37 and ±1.34; O1 ±0.10 and ±0.05; O2 ±0.20 μB. Without spin–orbit coupling, and on a rough k-mesh, the gap is about 0.7 eV.", "The spins come out lying in the plane at right angles to c. Along c they cost 1.14 meV per magnetic atom more, so K = −1.23 MJ/m³. The order has less symmetry than the crystal, and this is for the domain whose spins are reversed by the shortest step along [110] and kept by that along a.", "In meV per magnetic atom, the energy along a less that along c is made of −1.13 from spin–orbit coupling in second variation and −0.01 from the dipolar fields between the atoms (without a sample's shape). Half the change in each element's spin–orbit energy is Ba +0.05, Ru −1.25, O −0.02, Cl +0.00. That splits what two elements cause together equally between them, and would add up to the first part if second order were exact.", "Orbital moments are means over a site's atoms, projected on orthogonalised (Löwdin) atomic orbitals, in second variation, and positive where parallel to the atom's spin.", "The dipolar part is summed over the spin density of the run without spin–orbit coupling. It leaves out each atom's field on itself, taking an atom to be all the points that lie nearest to it.", "In its projected form, r²SCAN sees the spin density only along the direction that is being tested, so a tilt of the spins away from that direction has no exchange field. Symmetry lets the spins cant when they lie along some of these directions. The projected form leaves out the energy of that canting, which can exceed the whole anisotropy, and reverse its sign. Second variation in the multicollinear form, which includes canting but can also give an ion a false anisotropy, above all one of spin ½, would make the whole energy along a less that along c −0.98 meV per magnetic atom, in place of −1.14.", "The finest k-mesh has 200 points, with a smearing of 0.05 eV. The directions are compared by their free energies at that smearing. The PAW data and the cutoff, of 594 eV, are the defaults of the DFT code.", "The remaining notes are on the crystal's structure and ground state.", "In its magnetic order, a distortion shifts atoms by up to 0.04 Å, which is averaged out in the structure that is given.", "Without a U, the gap in r²SCAN of a compound with moments on an open d shell can be several times too narrow.", "The ground state leaves out spin–orbit coupling, which is strong on Ru, and can change or remove the moments, and with them the order and any gap."]}, "run_times": {"this_property": ["r²SCAN single point (46 atoms, 25 k-points, spin-polarised): 42 s on 16 vCPUs (Intel Xeon).", "NumPy and SciPy, dipolar sum over the spin density: 29 s on 16 vCPUs (Intel Xeon).", "r²SCAN single point with force-theorem magnetic anisotropy, continued from the converged state, 3 runs (46 atoms, 25 k-points, spin-polarised): from 2.0 min to 12 min (200-point k-mesh for the non-self-consistent bands) on 16 vCPUs (Intel Xeon), summing to 22 min.", "Together these used 6.2 vCPU-hours."]}}